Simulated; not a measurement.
{"formula": "K3Sr2MoO6", "space_group": "C2/m", "property": "effective masses", "method": {"name": "r²SCAN+U without spin–orbit coupling or phonons, as the bare bands' conductivity masses, averaged over each edge's carriers at 300 K", "program": "The DFT code and BoltzTraP2 26.3.1"}, "notes": ["A carrier's mass is the harmonic mean over directions.", "The distance to the next band is the least at one k-point, among the states within 0.1 eV of the edge.", "The moments are held in their order, which a real crystal may have lost at 300 K. Another order, even of nearly the same energy, can halve or double a heavy mass.", "Values are capped at 50 mₑ. A heavier mass is only rough, and the interpolation's noise can make it far too light.", "These masses can depend strongly on the U, and with the same U two codes differed by a quarter in one of our tests. Real carriers in such a crystal may hop as small polarons, which are left out.", "The remaining notes are on the crystal's structure and ground state.", "The gap in r²SCAN+U may be too narrow, but a U on Mo or W can also open a gap in a crystal that is really a metal.", "r²SCAN+U can choose the wrong magnetic order, or give one to a crystal that really has none.", "A U can give moments to a compound with one d electron that really has none, as it does the metal SrVO₃, and VO₂, whose ions really pair."], "caution": "Some of these results are doubtful; see the notes after them.", "structure": {"cell": {"a": 6.065, "b": 10.539, "c": 6.411, "beta": 108.44}, "sites": [["K", "2a", 0, 0, 0], ["K", "4g", 0, 0.3347, 0], ["Sr", "4h", 0, 0.1693, 0.5], ["Mo", "2d", 0, 0.5, 0.5], ["O", "4i", 0.2966, 0, 0.6804], ["O", "8j", 0.2054, 0.3594, 0.692]], "relaxed_in": "r²SCAN+U (U = 2.7 eV on Mo)", "starting_structure": "a calculated one from the Alexandria database"}, "values": {"electron_mass_mₑ": 7.1, "electron_masses_by_direction_mₑ": {"along a": 2.9, "normal to the ab plane": 22, "along b": 30}, "electron_density_of_states_mass_mₑ": 7.5, "effective_density_of_conduction_states_at_300_K_per_cm3": 5.2e+20, "distance_to_the_next_conduction_band_of_its_spin_eV": 0.05, "hole_mass_mₑ": "over 50", "hole_masses_by_direction_mₑ": {"along b": 41, "at 3° from the normal to the bc plane": "over 50", "at 3° from c": "over 50"}, "hole_density_of_states_mass_mₑ": 24, "effective_density_of_valence_states_at_300_K_per_cm3": 3e+21, "distance_to_the_next_valence_band_of_its_spin_eV": 1.57}, "ground_state": {"method": "r²SCAN+U", "program": "dft", "energy_above_hull_meV_per_atom": 37, "magnetic_order": "antiferromagnetic"}, "notes_on_the_results": {"notes": ["Holes: 41.1 mₑ along b, 54 at 3° from the normal to the bc plane and 190 at 3° from c, with a harmonic mean of 63. Their density-of-states mass, with all bands and valleys, is 24.2 mₑ. At the edge's own wavevector, the next band of its spin lies 1.74 eV lower. Among the states within 0.1 eV of the edge, that vertical distance falls to about 1.57 eV.", "The magnetic cell is twice as large as the crystal's primitive cell. That folds the bands, so the next band can be the same one, brought from another wavevector.", "A check of the slopes at some points suggests that the interpolation makes the electrons about 11% too heavy.", "The remaining notes are on the crystal's structure and ground state.", "The lowest calculated mixture of competing phases rests on the fitted energy of Mo, with which that metal's compounds are usually off by 0.1 eV for each of its atoms, and seldom by over 0.3. Alloys and other metal-rich compounds of Mo are left out in r²SCAN+U, and one of them might lower the mixture."], "on_the_method": {"known_error": "We have no test on magnets or on bands as narrow as its electrons' and holes', whose masses depend strongly on the functional and the U, and whose real carriers often hop as small polarons."}}, "run_times": {"this_property": ["r²SCAN+U single point with band energies, 5 runs (24 atoms, 108 k-points, spin-polarised): from 43 s (bands at 1 k-point) to 2.1 min (bands at 291 k-points) on 16 vCPUs (Intel Xeon), summing to 7.7 min.", "BoltzTraP2, band interpolation and Boltzmann transport (24 atoms, 6 bands, 336 irreducible k-points): 3 s on 4 vCPUs (AMD EPYC).", "Together these used 2.1 vCPU-hours."]}}